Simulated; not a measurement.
{"formula": "AgCu2TaSe4", "space_group": "P-42m", "property": "point defect", "of": {"defect": "N on Se's site"}, "method": {"name": "HSE06 supercell at one k-point, with the atoms held where r²SCAN+rVV10 left them after a search in PBEsol, and corrected for its size", "program": "VASP 6.6.1, with our DFT code for the band gap and the permittivities, and pydefect 0.10.1 for the correction"}, "notes": ["Charges from +3 to −1 were calculated, in a supercell of 48 atoms whose images lie 10.0 Å apart. There, at one mean-value k-point, away from Γ, VASP relaxed 14 defect structures with PBEsol, and then, with r²SCAN+rVV10, the best at each charge that the defect held. A relaxation stops, often at its first step in the second functional, once it is predicted to gain under 4 meV more in the first or 8 meV in the second, and that gain is counted. One that runs out of steps may have up to 50 meV left. The size correction (after Kumagai and Oba) uses a static permittivity of 6.1 to 6.7 by axis.", "Only the nearest neighbours are listed, so longer bonds may be left out.", "The remaining notes are on the crystal's structure and ground state.", "r²SCAN+rVV10 puts Cu's and Ag's filled d levels too high, so such a compound's gap is typically 0.6 to 1.1 eV too narrow, and can close."], "caution": "Some of these results are doubtful; see the notes after them.", "structure": {"cell": {"a": 5.651, "c": 6.056}, "sites": [["Ag", "1a", 0, 0, 0], ["Cu", "2f", 0.5, 0, 0.5], ["Ta", "1c", 0, 0, 0.5], ["Se", "4n", 0.2555, 0.2555, 0.2748]], "relaxed_in": "r²SCAN+rVV10", "starting_structure": "a calculated one, made by putting other elements into a structure from the Materials Project or the Crystallography Open Database and relaxing it with the learned potential PET-OMat"}, "values": {"host_band_gap_eV": 2.31, "stable_charges": [0, -1], "transition_levels": [{"charges": "0/-1", "above_valence_band_eV": 0.55, "below_conduction_band_eV": 1.77}]}, "ground_state": {"method": "r²SCAN+rVV10", "program": "our DFT code", "energy_above_hull_meV_per_atom": 0, "magnetic_order": "none"}, "notes_on_the_results": {"notes": ["VASP then ran HSE06 on three of the defect's structures and on the perfect cell, with the atoms held. Those are the states that were stable in r²SCAN or might become so, and the hybrid hasn't tested any other charge. The valence-band top is the perfect cell's highest level, moved by r²SCAN's step from its k-point to the true top, and the gap of 2.3 eV is HSE06's by our DFT code. These values leave out spin–orbit coupling, which narrows the ground state's gap by 0.03 eV.", "As the Fermi level rises through the gap, the defect's charge goes from 0 to −1. (0/−1) lies 0.55 eV above the valence-band top and 1.77 eV below the conduction-band bottom. No positive state was found to be stable in the gap (though the crossing (+1/0) lies only 0.08 eV inside the valence band).", "Counting from the valence-band top, the study from r²SCAN+rVV10's energies, in the same gap, has (0/−1) at 0.79 eV. Not all of that study's levels are settled.", "At a charge of −1, it has 1 Ta at 1.87 Å, 2 Cu at 2.01 Å and 1 Ag at 2.30 Å, where Se had 2 Cu at 2.42 Å, 1 Ta at 2.46 Å and 1 Ag at 2.63 Å, and lies 0.6 Å off the site. At a charge of 0, with one unpaired electron and 54% of the atoms' spin on two Cu, one N and two Se, it has 1 Ta at 1.88 Å, 2 Cu at 1.98 Å and 1 Ag at 2.30 Å, where Se had 2 Cu at 2.42 Å, 1 Ta at 2.46 Å and 1 Ag at 2.63 Å, and lies 0.7 Å off the site.", "At a charge of −1, HSE06 leaves a force of 0.9 eV/Å, net of any in the perfect cell, on an atom, so that state might gain up to some tenths of an eV by relaxing."], "on_the_method": {"known_error": "Only two deep acceptors' levels were checked, which were 0.06 and 0.13 eV deeper than measured."}}, "run_times": {"this_property": ["Our DFT code, r²SCAN single point, 2 runs (8 atoms): 6 s (48 k-points) and 15 s (192 k-points) on 4 vCPUs (AMD EPYC).", "Our DFT code, r²SCAN single point with band energies, 2 runs (8 atoms, 48 k-points): 6 s (bands at 13 k-points) and 16 s (bands at 41 k-points) on 4 vCPUs (AMD EPYC).", "Our DFT code, HSE06 single point with band energies (8 atoms, 54 k-points, bands at 8 k-points): 92 s on 16 vCPUs (Intel Xeon).", "Our DFT code, r²SCAN single point with band energies (8 atoms, 5×5×5 k-mesh, bands at 4 k-points): 7 s on 4 vCPUs (AMD EPYC).", "Our DFT code, r²SCAN DFPT Γ-point phonons, permittivity and Born charges with their ground state (8 atoms, 5×5×5 k-mesh, further k-points of its own for the field's response): 52 s on 16 vCPUs (Intel Xeon).", "pydefect, finite-size charge corrections, 23 runs: 2 s each on 4 vCPUs, summing to 46 s.", "Its runs, timed or not, include those on the perfect crystal, and the semilocal search for the defect's structures."]}}